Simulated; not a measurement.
{"material": "amorphous BaMgO₂ on GaN", "family": "amorphous insulators on GaN and silicon carbide", "design": {"channel": "GaN", "host": "Mg", "guest": "Ba", "share": 0.5, "nitrogen": 0}, "what": "band alignment of amorphous BaMgO₂ on GaN(0001)", "method": "The line-up is the mean of 10 stacks in r²SCAN, and the insulator's edges are the median of 6 vibrating cells in dielectric-dependent PBE0. All were quenched with the learned potential PET-MAD. The channel's edges are HSE06's, with spin–orbit coupling. The code is our DFT code, but for the channel's lattice and spin–orbit shift and the permittivity, which are VASP's. The interfaces are abrupt, with no interlayer. A stack has a gap if r²SCAN gives it over 0.3 eV at its one k-point. The others are averaged in, and the barriers are unsound if they are the majority. The optical permittivity is from r²SCAN in VASP.", "check_against_measurements": {"summary": "Barriers for holes were compared with 18 photoemission values from three groups, mostly of simple oxides on GaN. A change of insulator within one group's values was 0.63 eV off, against 1.03 eV for predicting no change, but among the metal oxides alone it was hardly better than predicting no change. Barriers for electrons failed the same check (1.6 eV off, no better than no change), and oxynitrides, the interface's own dipole and the other properties are unchecked.", "properties": {"barrier for holes": {"bar": "missed, with an error in a change of 0.63 eV, where 0.5 was allowed and predicting no change gives 1.03", "least_change_taken_as_resolved": "0.65 eV"}}, "failed": {"barrier for electrons": "an error in a change of 1.63 eV, against a bar of 0.50 and 1.60 for predicting no change"}}, "known_limit": "Against 12 measured cases on GaN and SiC, ten of this method's conduction edges were within about 0.8 eV, as often high as low. MgO's was about 3 eV too low, and that of an oxide of Al and Ti 1.5 eV too high. So a change in the barrier for electrons between insulators was no better than predicting none.", "caveats": ["By our own rule, a cell is partly crystallised if its cations' strongest Bragg peak is over half a perfect crystal's. Glassy ones have 0.15 to 0.4 of it, and some lie between.", "The hybrid's gaps of these glasses can miss those of real films by about 2 eV either way. Silica's is 9.9 eV against a measured 8.9 (Afanas'ev and Stesmans, 2000), and MgO's barriers on GaN are 2.3 eV for holes and 0.1 for electrons, against a measured 1.2 and 2.8 (Supardan and colleagues, 2019)."], "against_photoemission": "This very pair wasn't compared. In the check's MgO on GaN, the insulator's conduction edge over the channel's valence edge is 2.91 eV below one group's measured value, and the barrier for holes is 1.12 eV above one group's measured value. This design may miss by another amount.", "percent_of_stacks_with_a_gap": 90.0, "channel_gap_ev": 3.154, "values": {"electron_barrier_ev": 1.341, "hole_barrier_ev": 0.195, "insulator_gap_ev": 4.69, "density_g_cm3": 4.351, "optical_permittivity": 3.261}, "standard_errors_of_sampling": {"electron_barrier_ev": 0.186, "hole_barrier_ev": 0.153, "insulator_gap_ev": 0.142, "density_g_cm3": 0.056, "optical_permittivity": 0.027}, "partly_crystallised_but_counted_with_the_rest": {"stacks": "0 of 10", "cells_of_the_glass": "0 of 6"}, "definitions": "The barrier for holes is the channel's valence edge less the insulator's, and that for electrons is the insulator's conduction edge less the channel's. By our own rule, the glass's valence edge passes over one filled level for every 20 anions, which in oxides usually puts it 0.2 to 0.7 eV under the highest, and with nitrogen can put it further. Its conduction edge passes over up to as many empty levels that are spread over fewer than ten atoms.", "run_times": ["r²SCAN and HSE06 on the channel's crystal in our DFT code (4 atoms): 11 s on 16 vCPUs (Intel Xeon).", "melt, quench and vibrations of the glass with PET-MAD, 6 runs (108 atoms): 1,715 to 1,792 s each on 4 vCPUs (AMD EPYC).", "r²SCAN relaxation of the glass in our DFT code, 6 runs (108 atoms): 270 to 748 s each on 16 vCPUs (AMD EPYC, Intel Xeon).", "levels of the glass in our DFT code, once with HSE06 and twice with dielectric-dependent PBE0, 6 runs (108 atoms): 452 to 704 s each on 16 vCPUs (AMD EPYC, Intel Xeon).", "melt and quench of the insulator on the channel with PET-MAD, 10 runs (289 atoms): 1,244 to 2,192 s each on 16 vCPUs (AMD EPYC).", "r²SCAN relaxation of the stack in our DFT code, 10 runs (379 atoms): 431 to 1,512 s each on 16 vCPUs (AMD EPYC, Intel Xeon)."]}